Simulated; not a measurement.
{"formula": "In2WO4", "space_group": "P-3m1", "property": "core-level shift in X-ray photoemission", "of": {"line": "In 3d", "reference": "indium, in space group 139"}, "method": {"name": "r²SCAN without a U or spin–orbit coupling, with a core electron taken out of one atom in a supercell of 84 atoms, and the valence electrons relaxed (ΔSCF). Our own script subtracts the reference crystal's result", "program": "VASP 6.6.1, with our DFT code and pydefect 0.10.1 for a charged supercell's images", "known_error": "In our tests on 16 lines of oxides with a gap, 11 shifts were 0.4 to 1.5 eV above the measured ones, by 1.1 on average, and the others, which were Ti's and those of the narrow-gap Bi₂O₂Se, were up to 0.8 below them."}, "notes": ["The hole leaves the supercell charged. The screening part includes a correction of +0.31 eV for its periodic images, with the electrons' permittivity of 4.6 to 5.2 that our DFT code gives in r²SCAN.", "Counted from the valence band's top, as the known error's measurements of such crystals are too, a shift tells as much of that top as of the atom's charge. Counted from the Fermi level, as most spectra are, the line would lie higher by up to that top's real distance from the conduction band. The top is r²SCAN's, whose error differs between kinds of state, so a small shift between two crystals with unlike tops may be the functional's.", "The sites of In are numbered as the structure lists them, and a value without a site is the mean over its atoms.", "A positive shift is a higher binding energy than the reference's. The initial-state part is from the level's depth in the ground state, and the screening part is positive where the hole is screened less well than in the reference. Satellites, vibrations and surfaces are left out.", "The level's depth is from the crystal's own cell, and the screening part from two runs of the supercell with the same settings, with the hole and without. There the hole's atom is a species of its own, and the others may have softer PAW files.", "The reference was calculated at its measured structure.", "The remaining notes are on the crystal's structure and ground state.", "In our tests on oxides, the gap in r²SCAN with a U missed measured ones by 0.5 eV on average, and was about as often too wide as too narrow."], "caution": "The crystal's structure or ground state is in some doubt; see the notes after the results.", "values": {"binding_energy_from_the_valence_band_top_eV": 444.32, "binding_energy_shift_eV": 0.42, "initial_state_part_eV": -1.28, "screening_part_eV": 1.7, "binding_energy_from_the_valence_band_top_by_site_eV": {"In1": 444.18, "In2": 444.04, "In3": 444.53}, "binding_energy_shift_by_site_eV": {"In1": 0.28, "In2": 0.14, "In3": 0.63}, "initial_state_part_by_site_eV": {"In1": -1.36, "In2": -1.66, "In3": -1.05}, "screening_part_by_site_eV": {"In1": 1.64, "In2": 1.79, "In3": 1.68}, "counted_from": "the valence band's top", "reference_counted_from": "the Fermi level"}, "structure": {"cell": {"a": 6.162, "c": 8.229}, "sites": [["In", "1a", 0, 0, 0], ["In", "1b", 0, 0, 0.5], ["In", "2d", "1/3", "2/3", 0.1839], ["W", "2d", "1/3", "2/3", 0.6731], ["O", "2d", "1/3", "2/3", 0.454], ["O", "6i", 0.1766, 0.8234, 0.7461]], "relaxed_in": "r²SCAN+U (U = 3 eV on W)", "starting_structure": "a guess, made by putting other elements into another crystal's structure, and relaxing or resizing it with learned potentials"}, "ground_state": {"method": "r²SCAN+U", "program": "our DFT code", "energy_above_hull_meV_per_atom": 228, "magnetic_order": "none"}, "notes_on_the_results": {"notes": ["The remaining notes are on the crystal's structure and ground state.", "The lowest calculated mixture of competing phases rests on the fitted energy of W, with which that metal's compounds are usually off by 0.1 eV for each of its atoms, and seldom by over 0.3. Alloys and other metal-rich compounds of W are left out in r²SCAN+U, and one of them might lower the mixture."]}, "run_times": {"this_property": ["Our DFT code, r²SCAN DFPT permittivity and Born charges with their ground state (14 atoms, 100 k-points, further k-points of its own for the field's response): 14 s on 16 vCPUs (AMD EPYC).", "pydefect, image-charge correction: 2 s on 4 vCPUs (AMD EPYC).", "Its runs, timed or not, include those on its reference."]}}